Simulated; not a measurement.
{"formula": "P2Se5", "space_group": "P2_1/c", "property": "an insulator's quasiparticle gap, with spin–orbit coupling", "method": {"name": "G₀W₀ with spin–orbit coupling, starting from the crystal as relaxed in r²SCAN+rVV10", "program": "dft", "run_in": "G₀W₀ with spin–orbit coupling", "as_run": ["G₀W₀ from r²SCAN, by the DFT code, on the structure that r²SCAN+rVV10 relaxed in the DFT code, with the screening's full dependence on frequency and without phonons. Each band edge is then moved as spin–orbit coupling moves it in r²SCAN."], "by_quantity": ["band gap, least direct gap: G₀W₀ from r²SCAN, plus r²SCAN's shift by spin–orbit coupling"], "in_general": "One step of many-body perturbation theory corrects the band edges, usually r²SCAN's. With elements beyond Ni, each then moves as spin–orbit coupling moves it in r²SCAN. Excitons and phonons are left out. On 23 heavy-atom crystals it missed measured gaps by 0.2 eV on average and 0.9 at worst, mostly too wide. Beyond those, CsF's was 0.8 too narrow. Copper's filled d levels make gaps about 1 eV too narrow, probably partly because our basis is incomplete. The DFT code calculates the quasiparticle levels, and r²SCAN's with and without the coupling. Our own scripts extrapolate the first in plane waves and k-points, interpolate them onto the crystal's denser bands, and add the coupling's effect.", "caveats": ["No parameter was fitted to measurement, but r²SCAN is G₀W₀'s usual start here because it came nearest to measured gaps in tests, which may have included this crystal."]}, "notes": ["G₀W₀ from r²SCAN, by the DFT code, on the structure that r²SCAN+rVV10 relaxed in the DFT code, with the screening's full dependence on frequency and without phonons. Each band edge is then moved as spin–orbit coupling moves it in r²SCAN."], "values": {"band_gap_by_G₀W₀_plus_r²SCAN's_shift_by_spin–orbit_coupling_in_eV": 2.33, "least_direct_gap_by_G₀W₀_plus_r²SCAN's_shift_by_spin–orbit_coupling_in_eV": 2.33, "excess_of_the_least_direct_gap_over_the_band_gap_by_G₀W₀_plus_r²SCAN's_shift_by_spin–orbit_coupling_in_eV": 0}, "structure": {"cell": {"a": 6.954, "b": 20.427, "c": 5.768, "beta": 113.88}, "sites": [["P", "4e", 0.2228, 0.0475, 0.2989], ["P", "4e", 0.2289, 0.1661, 0.7131], ["Se", "4e", 0.0563, 0.692, 0.1417], ["Se", "4e", 0.0667, 0.6058, 0.432], ["Se", "4e", 0.2303, 0.055, 0.693], ["Se", "4e", 0.4906, 0.6916, 0.872], ["Se", "4e", 0.4885, 0.6053, 0.157]], "relaxed_in": "r²SCAN+rVV10", "starting_structure": "a measured one from the Crystallography Open Database"}, "notes_on_the_results": {"notes": ["Band gap in G₀W₀, with spin–orbit coupling: 2.33 eV, direct, at the zone-boundary point k = (0, 0.5, 0.5). Here k is in the reciprocal axes of the conventional cell. Without the coupling the band gap is 2.31 eV. The steps and the error that follow are of that gap.", "In r²SCAN without rVV10, G₀W₀'s two edge states lie 1.36 eV apart. With bare exact exchange in place of r²SCAN's exchange and correlation they would lie 7.4 eV apart, so screening takes back 5.1 eV. The quasiparticles' weights Z are 0.75 at the top and 0.76 at the bottom.", "Convergence: 10 k-points, with the screening and the empty bands cut off at 100 eV, give an unconverged 2.25 eV. Extrapolating the mesh, from 4 and 10 points, changes that by 0.00 eV. Extrapolating the basis, by runs with harder PAW files and cutoffs of up to 260 eV on a coarser mesh, and by a remainder that is fitted to higher cutoffs in small cells, changes it by +0.06 eV. The numerical error is about ±0.05 eV, mostly from the basis."], "on_the_method": {"caveats": ["The numerical error is about ±0.05 eV, mostly from the basis."], "uncertainty_of_the_calculation": {"band gap": "0.05 eV"}}}, "run_times": {"this_calculation": ["G₀W₀@r²SCAN quasiparticle energies with their ground state, 2 runs (28 atoms): 25 s (2 k-points, 2,010 bands, 105 eV screening cutoff) and 55 s (4 k-points, 1,881 bands, 100 eV screening cutoff) on 16 vCPUs.", "G₀W₀@r²SCAN quasiparticle energies with their ground state, 3 runs (28 atoms): from 1.8 min (10 k-points, 1,881 bands, 100 eV screening cutoff) to 6.4 min (2 k-points, 7,312 bands, 260 eV screening cutoff) on 60 vCPUs (AMD EPYC), summing to 10 min.", "G₀W₀@r²SCAN quasiparticle energies with their ground state (28 atoms, 2 k-points, 1,881 bands, 100 eV screening cutoff): 77 s on 4 vCPUs (Intel Xeon).", "r²SCAN+rVV10 single point with band energies, 2 runs (28 atoms, 16 k-points): 27 s (bands at 5 k-points) and 38 s (bands at 4 k-points) on 4 vCPUs.", "r²SCAN single point, 2 runs (28 atoms): 27 s (16 k-points) and 76 s (54 k-points) on 4 vCPUs (Intel Xeon 6975P-C).", "r²SCAN single point with band energies, 5 runs (28 atoms, 16 k-points): from 30 s (bands at 20 k-points) to 2.4 min (bands at 17 k-points) on 4 vCPUs, summing to 8.5 min.", "r²SCAN+SOC single point with band energies (28 atoms, 16 k-points, with a search for the band edges over many further k-points): 46 s on 16 vCPUs (AMD EPYC).", "Together these used 11 vCPU-hours."]}}